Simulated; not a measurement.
{"formula": "V4AuGeC2", "space_group": "P-6m2", "property": "optical response and colour of a metal", "method": {"name": "r²SCAN", "program": "dft", "known_error": "In our tests on 21 metals, its reflectance near 633 nm missed the measured one by 4 percentage points in the median, but by 19 to 28 in copper, TiN and AuAl₂, and in an earlier test by 38 in VN."}, "notes": ["The spectrum is that of independent particles, without local fields or spin–orbit coupling. The free electrons' damping isn't calculated, but taken as 0.1 eV. The transitions between bands are smeared by 0.1 eV, and their lifetimes, which would smooth peaks and dips, are left out.", "A reflectance is a flat surface's at normal incidence, and the colour is that of its mirror reflection in daylight. They and ε are means over polarisations. The film is free-standing and has that mean ε, and the sunlight is AM1.5G. The sphere is far smaller than the wavelength, and a value for a range is a mean over photon energy.", "The lowest plasmon is taken as the first energy at which ε₁ rises through zero with an ε₂ under 2, or under 5 if that zero is sharp. The strongest peak of energy loss can lie far higher. Over 8 eV ε₁ often grazes zero, so the plasmon can be many eV wide, and another zero could have counted. Its energy hasn't been tested against measurement."], "values": {"unscreened_plasma_energy_of_free_electrons_eV": 3.41, "least_unscreened_plasma_energy_over_polarisations_eV": 2.7, "polarisation_of_plasmon_and_onset": "across c", "lowest_plasmon_eV": 13.32, "interband_onset_eV": null, "reflectance_percent": {"450 nm": 53, "550 nm": 53, "633 nm": 60, "650 nm": 60}, "permittivity_at_633_nm": {"ε1": -4.4, "ε2": 25}, "interband_ε2": {"0.5 eV": 49, "0.75 eV": 53, "1 eV": 51, "1.25 eV": 45, "1.5 eV": 29, "2 eV": 23, "3 eV": 11, "5 eV": 15}, "plasmonic_quality_−ε1/ε2_at_633_nm": 0.18, "colour_CIELAB": {"L*": 79, "a*": 3, "b*": 3, "C*": 4}, "sunlight_absorbed_by_an_opaque_piece_percent": 41, "daylight_through_a_10_nm_film_percent": 23, "width_of_hyperbolic_range_eV": 0.0, "absorption_of_a_small_sphere_in_water_um2_per_um3": {"400 to 700 nm": 16, "700 to 1350 nm": 4.1}, "mean_interband_ε2_from_800_to_2500_nm": 45}, "structure": {"cell": {"a": 2.97, "c": 12.646}, "sites": [["V", "2g", 0, 0, 0.3437], ["V", "2h", "1/3", "2/3", 0.1762], ["Au", "1a", 0, 0, 0], ["Ge", "1d", "1/3", "2/3", 0.5], ["C", "2i", "2/3", "1/3", 0.2576]], "relaxed_in": "r²SCAN", "starting_structure": "a calculated one from the Open Quantum Materials Database"}, "ground_state": {"method": "r²SCAN", "program": "dft", "energy_above_hull_meV_per_atom": 31, "magnetic_order": "none"}, "notes_on_the_results": {"notes": ["The free electrons' plasma energy is 3.41 eV (3.7 across c and 2.7 along c). The plasmon is given for light polarised across c, where the crystal conducts best. That polarisation's ε₁ first rises through zero at 0.57 eV, but with an ε₂ of 41 that is too damped to count as a plasmon. The lowest zero that is sharp, or has little loss, is the plasmon at 13.32 eV.", "Up to 8 eV, the mean ε₂ of the transitions between bands has a local peak of 15 at 5.9 eV. For light polarised across c, the ε₂ of the transitions between bands is already over 1 at 0.3 eV, the lowest energy that is looked at, so no onset is given. A clear window, in which it stays under 1 just above the plasmon, is looked for only where the plasmon lies under 5 eV.", "At 633 nm, depending on the polarisation, it reflects 58% across c and 66% along c, a contrast of 8 points.", "Between 0.5 and 5 eV, a small sphere of it in water absorbs with its most prominent peak at 3.52 eV, where its cross-section for each volume is 28 μm² per μm³ and ε is 2.4 + 8.7i for the polarisation that absorbs most. The sphere's plasmon needs ε₁ near −3.5 and a small ε₂.", "From 5.00 eV to 5.70 eV, ε₁ is negative for one polarisation and positive for another, and that is the widest of several such stretches. But to count as hyperbolic it has to be larger in size than ε₂ in both, and no such range is 0.05 eV wide. Within that stretch it comes nearest at 5.40 eV, where ε is −2.8 + 12i across c and 5.4 + 15i along c."]}, "run_times": {"this_property": ["r²SCAN single point with independent-particle optics (8 atoms, 900 k-points, 100 bands, k·p interpolation between the k-points): 93 s on 4 vCPUs (AMD EPYC)."]}}